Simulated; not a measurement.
{"material": "amorphous La₀.₈P₀.₂O₁.₇ on 4H-SiC", "family": "amorphous insulators on GaN and silicon carbide", "design": {"channel": "4H-SiC", "host": "La", "guest": "P", "share": 0.2, "nitrogen": 0}, "what": "one periodic stack of partly crystallised La₀.₈P₀.₂O₁.₇ and 4H-SiC(0001), with two interfaces", "formula": "La27C120H24O70P7Si120", "method": "Quenched from the melt with the learned potential PET-MAD, and partly relaxed in r²SCAN with the channel's inner planes held. The barriers use this stack's line-up, HSE06 edges for the channel, and dielectric-dependent PBE0 edges for the vibrating glass. The channel is two mirrored halves, whose backs are capped with hydrogen and face each other across a gap.", "check_against_measurements": {"summary": "Barriers for holes were compared with 18 photoemission values from three groups, mostly of simple oxides on GaN. A change of insulator within one group's values was 0.63 eV off, against 1.03 eV for predicting no change, but among the metal oxides alone it was hardly better than predicting no change. Barriers for electrons failed the same check (1.6 eV off, no better than no change), and oxynitrides, the interface's own dipole and the other properties are unchecked.", "properties": {"barrier for holes": {"bar": "missed, with an error in a change of 0.63 eV, where 0.5 was allowed and predicting no change gives 1.03", "least_change_taken_as_resolved": "0.65 eV"}}, "failed": {"barrier for electrons": "an error in a change of 1.63 eV, against a bar of 0.50 and 1.60 for predicting no change"}}, "known_limit": "Against 12 measured cases on GaN and SiC, ten of this method's conduction edges were within about 0.8 eV, as often high as low. MgO's was about 3 eV too low, and that of an oxide of Al and Ti 1.5 eV too high. So a change in the barrier for electrons between insulators was no better than predicting none.", "caveats": ["By our own rule, a cell is partly crystallised if its cations' strongest Bragg peak is over half a perfect crystal's. Glassy ones have 0.15 to 0.4 of it, and some lie between.", "The hybrid's gaps of these glasses can miss those of real films by about 2 eV either way. Silica's is 9.9 eV against a measured 8.9 (Afanas'ev and Stesmans, 2000), and MgO's barriers on GaN are 2.3 eV for holes and 0.1 for electrons, against a measured 1.2 and 2.8 (Supardan and colleagues, 2019)."], "quench_ps": 13.8, "partly_crystallised": true, "strongest_bragg_peak_of_the_cations": 0.602, "barriers_ev": {"electrons": 0.937, "holes": 1.799}, "r2scan_gap_at_one_k_point_ev": 1.723, "largest_force_left_ev_angstrom": 0.189, "structure_from_learned_potential": {"lattice_angstrom": [[9.228, 5.328, 0.0], [-9.228, 5.328, 0.0], [0.0, 0.0, 46.099]], "sites_fractional": [["Si", 0.0007, 0.5087, 0.5945], ["Si", 0.1747, 0.8383, 0.5939], ["Si", 0.9985, 0.9977, 0.5979], ["Si", 0.1624, 0.335, 0.5967], ["Si", 0.3318, 0.6672, 0.591], ["Si", 0.3332, 0.1677, 0.5956], ["Si", 0.4954, 0.501, 0.5952], ["Si", 0.6613, 0.8299, 0.5948], ["Si", 0.4999, 0.999, 0.5937], ["Si", 0.6647, 0.3321, 0.5961], ["Si", 0.8305, 0.6666, 0.5951], ["Si", 0.8294, 0.1636, 0.5963], ["C", 0.167, 0.6693, 0.5795], ["C", 0.336, 0.0045, 0.58], ["C", 0.1635, 0.1669, 0.5828], ["C", 0.329, 0.4972, 0.5807], ["C", 0.4995, 0.8332, 0.5795], ["C", 0.4992, 0.3351, 0.5817], ["C", 0.6639, 0.6655, 0.581], ["C", 0.8322, 0.9979, 0.5824], ["C", 0.6668, 0.1674, 0.5812], ["C", 0.8304, 0.5003, 0.5813], ["C", 0.001, 0.8337, 0.5821], ["C", 0.9967, 0.3352, 0.5823], ["Si", 0.1668, 0.667, 0.5392], ["Si", 0.3338, 0.0013, 0.5397], ["Si", 0.1657, 0.1665, 0.541], ["Si", 0.3324, 0.4992, 0.5398], ["Si", 0.4999, 0.8331, 0.5392], ["Si", 0.4999, 0.3336, 0.5405], ["Si", 0.6663, 0.6663, 0.5401], ["Si", 0.8335, 0.9997, 0.5408], ["Si", 0.667, 0.1672, 0.5403], ["Si", 0.8324, 0.4998, 0.5403], ["Si", 0.0, 0.8339, 0.5406], ["Si", 0.9991, 0.3333, 0.5408], ["C", 0.1667, 0.5, 0.5263], ["C", 0.3333, 0.8333, 0.5263], ["C", 0.1667, 1.0, 0.5263], ["C", 0.3333, 0.3333, 0.5263], ["C", 0.5, 0.6667, 0.5263], ["C", 0.5, 0.1667, 0.5263], ["C", 0.6667, 0.5, 0.5263], ["C", 0.8333, 0.8333, 0.5263], ["C", 0.6667, 1.0, 0.5263], ["C", 0.8333, 0.3333, 0.5263], ["C", 0.0, 0.6667, 0.5263], ["C", 0.0, 0.1667, 0.5263], ["Si", 0.1667, 0.5, 0.4852], ["Si", 0.3333, 0.8333, 0.4852], ["Si", 0.1667, 1.0, 0.4852], ["Si", 0.3333, 0.3333, 0.4852], ["Si", 0.5, 0.6667, 0.4852], ["Si", 0.5, 0.1667, 0.4852], ["Si", 0.6667, 0.5, 0.4852], ["Si", 0.8333, 0.8333, 0.4852], ["Si", 0.6667, 1.0, 0.4852], ["Si", 0.8333, 0.3333, 0.4852], ["Si", 0.0, 0.6667, 0.4852], ["Si", 0.0, 0.1667, 0.4852], ["C", 0.1667, 0.6667, 0.4715], ["C", 0.3333, 0.0, 0.4715], ["C", 0.1667, 0.1667, 0.4715], ["C", 0.3333, 0.5, 0.4715], ["C", 0.5, 0.8333, 0.4715], ["C", 0.5, 0.3333, 0.4715], ["C", 0.6667, 0.6667, 0.4715], ["C", 0.8333, 0.0, 0.4715], ["C", 0.6667, 0.1667, 0.4715], ["C", 0.8333, 0.5, 0.4715], ["C", 0.0, 0.8333, 0.4715], ["C", 0.0, 0.3333, 0.4715], ["Si", 0.1667, 0.6667, 0.4306], ["Si", 0.3333, 0.0, 0.4306], ["Si", 0.1667, 0.1667, 0.4306], ["Si", 0.3333, 0.5, 0.4306], ["Si", 0.5, 0.8333, 0.4306], ["Si", 0.5, 0.3333, 0.4306], ["Si", 0.6667, 0.6667, 0.4306], ["Si", 0.8333, 0.0, 0.4306], ["Si", 0.6667, 0.1667, 0.4306], ["Si", 0.8333, 0.5, 0.4306], ["Si", 0.0, 0.8333, 0.4306], ["Si", 0.0, 0.3333, 0.4306], ["C", 1.0, 0.5, 0.4171], ["C", 0.1667, 0.8333, 0.4171], ["C", 0.0, 0.0, 0.4171], ["C", 0.1667, 0.3333, 0.4171], ["C", 0.3333, 0.6667, 0.4171], ["C", 0.3333, 0.1667, 0.4171], ["C", 0.5, 0.5, 0.4171], ["C", 0.6667, 0.8333, 0.4171], ["C", 0.5, 1.0, 0.4171], ["C", 0.6667, 0.3333, 0.4171], ["C", 0.8333, 0.6667, 0.4171], ["C", 0.8333, 0.1667, 0.4171], ["Si", 1.0, 0.5, 0.376], ["Si", 0.1667, 0.8333, 0.376], ["Si", 0.0, 0.0, 0.376], ["Si", 0.1667, 0.3333, 0.376], ["Si", 0.3333, 0.6667, 0.376], ["Si", 0.3333, 0.1667, 0.376], ["Si", 0.5, 0.5, 0.376], ["Si", 0.6667, 0.8333, 0.376], ["Si", 0.5, 1.0, 0.376], ["Si", 0.6667, 0.3333, 0.376], ["Si", 0.8333, 0.6667, 0.376], ["Si", 0.8333, 0.1667, 0.376], ["C", 0.1667, 0.6667, 0.3623], ["C", 0.3333, 0.0, 0.3623], ["C", 0.1667, 0.1667, 0.3623], ["C", 0.3333, 0.5, 0.3623], ["C", 0.5, 0.8333, 0.3623], ["C", 0.5, 0.3333, 0.3623], ["C", 0.6667, 0.6667, 0.3623], ["C", 0.8333, 0.0, 0.3623], ["C", 0.6667, 0.1667, 0.3623], ["C", 0.8333, 0.5, 0.3623], ["C", 0.0, 0.8333, 0.3623], ["C", 0.0, 0.3333, 0.3623], ["H", 0.1667, 0.6667, 0.3391], ["H", 0.3333, 0.0, 0.3391], ["H", 0.1667, 0.1667, 0.3391], ["H", 0.3333, 0.5, 0.3391], ["H", 0.5, 0.8333, 0.3391], ["H", 0.5, 0.3333, 0.3391], ["H", 0.6667, 0.6667, 0.3391], ["H", 0.8333, 0.0, 0.3391], ["H", 0.6667, 0.1667, 0.3391], ["H", 0.8333, 0.5, 0.3391], ["H", 0.0, 0.8333, 0.3391], ["H", 0.0, 0.3333, 0.3391], ["Si", 0.0005, 0.5051, 0.9992], ["Si", 0.1681, 0.838, 0.9999], ["Si", 0.008, 0.0051, 0.9992], ["Si", 0.1634, 0.3329, 0.9978], ["Si", 0.3279, 0.6663, 0.9987], ["Si", 0.3389, 0.1713, 0.0001], ["Si", 0.4987, 0.502, 0.9983], ["Si", 0.6661, 0.8348, 0.0046], ["Si", 0.5049, 0.0075, 0.9982], ["Si", 0.6715, 0.3357, 0.0012], ["Si", 0.8356, 0.675, 0.9997], ["Si", 0.8356, 0.1666, 0.0002], ["C", 0.1661, 0.6696, 0.0139], ["C", 0.3381, 0.0034, 0.0132], ["C", 0.1701, 0.1709, 0.0135], ["C", 0.3327, 0.5008, 0.012], ["C", 0.4981, 0.8365, 0.0123], ["C", 0.5042, 0.3397, 0.0133], ["C", 0.6643, 0.666, 0.0136], ["C", 0.8372, 0.0008, 0.014], ["C", 0.6686, 0.1666, 0.014], ["C", 0.8356, 0.5068, 0.0137], ["C", 0.0018, 0.8376, 0.0139], ["C", 1.0, 0.3364, 0.0131], ["Si", 0.1661, 0.6668, 0.0544], ["Si", 0.3346, 0.0005, 0.0543], ["Si", 0.1671, 0.1674, 0.0542], ["Si", 0.3329, 0.4994, 0.0538], ["Si", 0.4992, 0.8342, 0.0544], ["Si", 0.5005, 0.335, 0.0544], ["Si", 0.6658, 0.6657, 0.0549], ["Si", 0.8344, 0.0001, 0.055], ["Si", 0.6665, 0.1662, 0.0547], ["Si", 0.8343, 0.5016, 0.0544], ["Si", 0.0005, 0.834, 0.0545], ["Si", 0.0003, 0.3342, 0.0541], ["C", 0.1667, 0.5, 0.0682], ["C", 0.3333, 0.8333, 0.0682], ["C", 0.1667, 1.0, 0.0682], ["C", 0.3333, 0.3333, 0.0682], ["C", 0.5, 0.6667, 0.0682], ["C", 0.5, 0.1667, 0.0682], ["C", 0.6667, 0.5, 0.0682], ["C", 0.8333, 0.8333, 0.0682], ["C", 0.6667, 1.0, 0.0682], ["C", 0.8333, 0.3333, 0.0682], ["C", 0.0, 0.6667, 0.0682], ["C", 0.0, 0.1667, 0.0682], ["Si", 0.1667, 0.5, 0.1092], ["Si", 0.3333, 0.8333, 0.1092], ["Si", 0.1667, 1.0, 0.1092], ["Si", 0.3333, 0.3333, 0.1092], ["Si", 0.5, 0.6667, 0.1092], ["Si", 0.5, 0.1667, 0.1092], ["Si", 0.6667, 0.5, 0.1092], ["Si", 0.8333, 0.8333, 0.1092], ["Si", 0.6667, 1.0, 0.1092], ["Si", 0.8333, 0.3333, 0.1092], ["Si", 0.0, 0.6667, 0.1092], ["Si", 0.0, 0.1667, 0.1092], ["C", 0.1667, 0.6667, 0.1229], ["C", 0.3333, 0.0, 0.1229], ["C", 0.1667, 0.1667, 0.1229], ["C", 0.3333, 0.5, 0.1229], ["C", 0.5, 0.8333, 0.1229], ["C", 0.5, 0.3333, 0.1229], ["C", 0.6667, 0.6667, 0.1229], ["C", 0.8333, 0.0, 0.1229], ["C", 0.6667, 0.1667, 0.1229], ["C", 0.8333, 0.5, 0.1229], ["C", 0.0, 0.8333, 0.1229], ["C", 0.0, 0.3333, 0.1229], ["Si", 0.1667, 0.6667, 0.1639], ["Si", 0.3333, 0.0, 0.1639], ["Si", 0.1667, 0.1667, 0.1639], ["Si", 0.3333, 0.5, 0.1639], ["Si", 0.5, 0.8333, 0.1639], ["Si", 0.5, 0.3333, 0.1639], ["Si", 0.6667, 0.6667, 0.1639], ["Si", 0.8333, 0.0, 0.1639], ["Si", 0.6667, 0.1667, 0.1639], ["Si", 0.8333, 0.5, 0.1639], ["Si", 0.0, 0.8333, 0.1639], ["Si", 0.0, 0.3333, 0.1639], ["C", 1.0, 0.5, 0.1774], ["C", 0.1667, 0.8333, 0.1774], ["C", 0.0, 0.0, 0.1774], ["C", 0.1667, 0.3333, 0.1774], ["C", 0.3333, 0.6667, 0.1774], ["C", 0.3333, 0.1667, 0.1774], ["C", 0.5, 0.5, 0.1774], ["C", 0.6667, 0.8333, 0.1774], ["C", 0.5, 1.0, 0.1774], ["C", 0.6667, 0.3333, 0.1774], ["C", 0.8333, 0.6667, 0.1774], ["C", 0.8333, 0.1667, 0.1774], ["Si", 1.0, 0.5, 0.2185], ["Si", 0.1667, 0.8333, 0.2185], ["Si", 0.0, 0.0, 0.2185], ["Si", 0.1667, 0.3333, 0.2185], ["Si", 0.3333, 0.6667, 0.2185], ["Si", 0.3333, 0.1667, 0.2185], ["Si", 0.5, 0.5, 0.2185], ["Si", 0.6667, 0.8333, 0.2185], ["Si", 0.5, 1.0, 0.2185], ["Si", 0.6667, 0.3333, 0.2185], ["Si", 0.8333, 0.6667, 0.2185], ["Si", 0.8333, 0.1667, 0.2185], ["C", 0.1667, 0.6667, 0.2322], ["C", 0.3333, 0.0, 0.2322], ["C", 0.1667, 0.1667, 0.2322], ["C", 0.3333, 0.5, 0.2322], ["C", 0.5, 0.8333, 0.2322], ["C", 0.5, 0.3333, 0.2322], ["C", 0.6667, 0.6667, 0.2322], ["C", 0.8333, 0.0, 0.2322], ["C", 0.6667, 0.1667, 0.2322], ["C", 0.8333, 0.5, 0.2322], ["C", 0.0, 0.8333, 0.2322], ["C", 0.0, 0.3333, 0.2322], ["H", 0.1667, 0.6667, 0.2554], ["H", 0.3333, 0.0, 0.2554], ["H", 0.1667, 0.1667, 0.2554], ["H", 0.3333, 0.5, 0.2554], ["H", 0.5, 0.8333, 0.2554], ["H", 0.5, 0.3333, 0.2554], ["H", 0.6667, 0.6667, 0.2554], ["H", 0.8333, 0.0, 0.2554], ["H", 0.6667, 0.1667, 0.2554], ["H", 0.8333, 0.5, 0.2554], ["H", 0.0, 0.8333, 0.2554], ["H", 0.0, 0.3333, 0.2554], ["O", 0.3468, 0.4589, 0.9157], ["La", 0.9631, 0.3624, 0.6615], ["O", 0.9253, 0.6947, 0.8303], ["O", 0.3572, 0.2289, 0.8754], ["La", 0.0324, 0.7778, 0.6614], ["O", 0.1758, 0.9832, 0.8956], ["O", 0.5986, 0.6759, 0.6886], ["O", 0.931, 0.872, 0.6998], ["O", 0.5019, 0.9864, 0.6283], ["O", 0.0112, 0.0102, 0.9639], ["O", 0.867, 0.3809, 0.7391], ["O", 0.4308, 0.1132, 0.7374], ["O", 0.236, 0.785, 0.7358], ["O", 0.7079, 0.4351, 0.8416], ["La", 0.4859, 0.9043, 0.7327], ["O", 0.8287, 0.8913, 0.8928], ["O", 0.6964, 0.4766, 0.7267], ["O", 0.5101, 0.6575, 0.8578], ["La", 0.6009, 0.2189, 0.8631], ["O", 0.3651, 0.4993, 0.8063], ["O", 0.7181, 0.9542, 0.7347], ["La", 0.7062, 0.9698, 0.7984], ["O", 0.4832, 0.5095, 0.6305], ["O", 0.9971, 0.9895, 0.6339], ["La", 0.1401, 0.5521, 0.7354], ["O", 0.201, 0.5247, 0.69], ["O", 0.07, 0.238, 0.899], ["O", 0.8235, 0.6894, 0.9647], ["O", 0.4821, 0.7595, 0.7874], ["O", 0.5058, 0.5084, 0.961], ["O", 0.1669, 0.8466, 0.9651], ["La", 0.1455, 0.9462, 0.732], ["O", 0.9288, 0.9823, 0.7697], ["P", 0.5552, 0.0523, 0.9278], ["La", 0.7611, 0.7539, 0.7349], ["O", 0.9988, 0.4936, 0.8011], ["O", 0.3782, 0.5625, 0.7516], ["P", 0.7962, 0.4223, 0.7146], ["O", 0.5189, 0.0132, 0.9612], ["La", 0.4706, 0.1021, 0.6644], ["O", 0.132, 0.0716, 0.8476], ["O", 0.8245, 0.6662, 0.6307], ["O", 0.6943, 0.0527, 0.9184], ["La", 0.9583, 0.3166, 0.9302], ["La", 0.4169, 0.3566, 0.7342], ["O", 0.4292, 0.3185, 0.6869], ["La", 0.7739, 0.95, 0.6683], ["La", 0.9834, 0.526, 0.8576], ["O", 0.1496, 0.3232, 0.9628], ["La", 0.779, 0.5103, 0.7918], ["O", 0.7143, 0.2974, 0.6932], ["O", 0.9582, 0.1714, 0.6879], ["O", 0.1989, 0.8439, 0.6285], ["O", 0.0121, 0.5391, 0.6293], ["La", 0.7413, 0.698, 0.8616], ["O", 0.1833, 0.1873, 0.7265], ["O", 0.0608, 0.3346, 0.8302], ["La", 0.0323, 0.9082, 0.8057], ["O", 0.8533, 0.2235, 0.795], ["P", 0.246, 0.0664, 0.8677], ["O", 0.6831, 0.3273, 0.9669], ["O", 0.9751, 0.5778, 0.9058], ["P", 0.4419, 0.1237, 0.7717], ["O", 0.5248, 0.0481, 0.7809], ["O", 0.6085, 0.5474, 0.91], ["O", 0.3529, 0.1785, 0.9657], ["O", 0.228, 0.988, 0.6846], ["O", 0.9217, 0.5481, 0.6971], ["O", 0.6415, 0.8162, 0.6298], ["La", 0.7861, 0.9031, 0.9405], ["O", 0.5998, 0.6061, 0.778], ["O", 0.8413, 0.2962, 0.8782], ["O", 0.6422, 0.0259, 0.8449], ["O", 0.2827, 0.0464, 0.7817], ["O", 0.429, 0.9256, 0.911], ["La", 0.1998, 0.7251, 0.9309], ["O", 0.0991, 0.3596, 0.7741], ["La", 0.2995, 0.4348, 0.86], ["P", 0.452, 0.6032, 0.7824], ["O", 0.5669, 0.1937, 0.9174], ["O", 0.5377, 0.72, 0.929], ["O", 0.3319, 0.0027, 0.8525], ["O", 0.6603, 0.3291, 0.6316], ["O", 0.9971, 0.5105, 0.9637], ["La", 0.7709, 0.497, 0.9344], ["O", 0.9247, 0.72, 0.765], ["O", 0.3358, 0.1669, 0.6308], ["O", 0.8355, 0.1471, 0.9656], ["O", 0.227, 0.606, 0.8703], ["La", 0.4076, 0.6716, 0.6597], ["O", 0.8268, 0.9032, 0.8297], ["O", 0.1598, 0.3448, 0.6323], ["O", 0.5205, 0.2857, 0.779], ["La", 0.1866, 0.187, 0.6678], ["P", 0.0067, 0.3525, 0.8002], ["La", 0.2203, 0.1803, 0.93], ["O", 0.8281, 0.1561, 0.6319], ["La", 0.9538, 0.1608, 0.7388], ["O", 0.3152, 0.6658, 0.9643], ["P", 0.4942, 0.562, 0.9287], ["La", 0.8933, 0.1003, 0.8652], ["O", 0.5113, 0.9017, 0.6844], ["La", 0.4383, 0.8236, 0.8643], ["La", 0.6368, 0.4988, 0.6635]]}, "structure_after_r2scan": {"lattice_angstrom": [[9.228, 5.328, 0.0], [-9.228, 5.328, 0.0], [0.0, 0.0, 46.099]], "sites_fractional": [["Si", 0.9985, 0.5024, 0.5949], ["Si", 0.1737, 0.8364, 0.5935], ["Si", 0.999, 0.9955, 0.5973], ["Si", 0.1617, 0.3305, 0.5969], ["Si", 0.3311, 0.6656, 0.585], ["Si", 0.3338, 0.1648, 0.5956], ["Si", 0.4991, 0.4987, 0.5954], ["Si", 0.6614, 0.8266, 0.5943], ["Si", 0.4987, 0.9976, 0.5933], ["Si", 0.6643, 0.329, 0.5958], ["Si", 0.8313, 0.6648, 0.5953], ["Si", 0.8289, 0.1604, 0.5963], ["C", 0.1646, 0.6654, 0.5795], ["C", 0.3351, 0.0018, 0.5797], ["C", 0.1646, 0.1651, 0.5827], ["C", 0.3303, 0.4964, 0.5816], ["C", 0.4991, 0.8313, 0.5792], ["C", 0.499, 0.3327, 0.5816], ["C", 0.6649, 0.6635, 0.5808], ["C", 0.8316, 0.9954, 0.5822], ["C", 0.6665, 0.1647, 0.581], ["C", 0.8308, 0.4981, 0.5815], ["C", 0.0009, 0.8316, 0.5819], ["C", 0.997, 0.332, 0.5824], ["Si", 0.1655, 0.6664, 0.5385], ["Si", 0.3337, 0.0014, 0.5397], ["Si", 0.1654, 0.1658, 0.5411], ["Si", 0.3327, 0.4985, 0.5392], ["Si", 0.5005, 0.8337, 0.5384], ["Si", 0.5004, 0.3333, 0.5406], ["Si", 0.667, 0.6658, 0.5401], ["Si", 0.8336, 0.9991, 0.5408], ["Si", 0.667, 0.1671, 0.5403], ["Si", 0.8322, 0.499, 0.5405], ["Si", 0.0, 0.8337, 0.5406], ["Si", 0.9986, 0.3322, 0.5409], ["C", 0.1667, 0.5, 0.5263], ["C", 0.3333, 0.8333, 0.5263], ["C", 0.1667, 1.0, 0.5263], ["C", 0.3333, 0.3333, 0.5263], ["C", 0.5, 0.6667, 0.5263], ["C", 0.5, 0.1667, 0.5263], ["C", 0.6667, 0.5, 0.5263], ["C", 0.8333, 0.8333, 0.5263], ["C", 0.6667, 1.0, 0.5263], ["C", 0.8333, 0.3333, 0.5263], ["C", 0.0, 0.6667, 0.5263], ["C", 0.0, 0.1667, 0.5263], ["Si", 0.1667, 0.5, 0.4852], ["Si", 0.3333, 0.8333, 0.4852], ["Si", 0.1667, 1.0, 0.4852], ["Si", 0.3333, 0.3333, 0.4852], ["Si", 0.5, 0.6667, 0.4852], ["Si", 0.5, 0.1667, 0.4852], ["Si", 0.6667, 0.5, 0.4852], ["Si", 0.8333, 0.8333, 0.4852], ["Si", 0.6667, 1.0, 0.4852], ["Si", 0.8333, 0.3333, 0.4852], ["Si", 0.0, 0.6667, 0.4852], ["Si", 0.0, 0.1667, 0.4852], ["C", 0.1667, 0.6667, 0.4715], ["C", 0.3333, 0.0, 0.4715], ["C", 0.1667, 0.1667, 0.4715], ["C", 0.3333, 0.5, 0.4715], ["C", 0.5, 0.8333, 0.4715], ["C", 0.5, 0.3333, 0.4715], ["C", 0.6667, 0.6667, 0.4715], ["C", 0.8333, 0.0, 0.4715], ["C", 0.6667, 0.1667, 0.4715], ["C", 0.8333, 0.5, 0.4715], ["C", 0.0, 0.8333, 0.4715], ["C", 0.0, 0.3333, 0.4715], ["Si", 0.1667, 0.6667, 0.4306], ["Si", 0.3333, 0.0, 0.4306], ["Si", 0.1667, 0.1667, 0.4306], ["Si", 0.3333, 0.5, 0.4306], ["Si", 0.5, 0.8333, 0.4306], ["Si", 0.5, 0.3333, 0.4306], ["Si", 0.6667, 0.6667, 0.4306], ["Si", 0.8333, 0.0, 0.4306], ["Si", 0.6667, 0.1667, 0.4306], ["Si", 0.8333, 0.5, 0.4306], ["Si", 0.0, 0.8333, 0.4306], ["Si", 0.0, 0.3333, 0.4306], ["C", 1.0, 0.5, 0.4171], ["C", 0.1667, 0.8333, 0.4171], ["C", 0.0, 0.0, 0.4171], ["C", 0.1667, 0.3333, 0.4171], ["C", 0.3333, 0.6667, 0.4171], ["C", 0.3333, 0.1667, 0.4171], ["C", 0.5, 0.5, 0.4171], ["C", 0.6667, 0.8333, 0.4171], ["C", 0.5, 1.0, 0.4171], ["C", 0.6667, 0.3333, 0.4171], ["C", 0.8333, 0.6667, 0.4171], ["C", 0.8333, 0.1667, 0.4171], ["Si", 1.0, 0.5, 0.376], ["Si", 0.1667, 0.8333, 0.376], ["Si", 0.0, 0.0, 0.376], ["Si", 0.1667, 0.3333, 0.376], ["Si", 0.3333, 0.6667, 0.376], ["Si", 0.3333, 0.1667, 0.376], ["Si", 0.5, 0.5, 0.376], ["Si", 0.6667, 0.8333, 0.376], ["Si", 0.5, 1.0, 0.376], ["Si", 0.6667, 0.3333, 0.376], ["Si", 0.8333, 0.6667, 0.376], ["Si", 0.8333, 0.1667, 0.376], ["C", 0.1667, 0.6667, 0.3623], ["C", 0.3333, 0.0, 0.3623], ["C", 0.1667, 0.1667, 0.3623], ["C", 0.3333, 0.5, 0.3623], ["C", 0.5, 0.8333, 0.3623], ["C", 0.5, 0.3333, 0.3623], ["C", 0.6667, 0.6667, 0.3623], ["C", 0.8333, 0.0, 0.3623], ["C", 0.6667, 0.1667, 0.3623], ["C", 0.8333, 0.5, 0.3623], ["C", 0.0, 0.8333, 0.3623], ["C", 0.0, 0.3333, 0.3623], ["H", 0.1667, 0.6667, 0.3391], ["H", 0.3333, 0.0, 0.3391], ["H", 0.1667, 0.1667, 0.3391], ["H", 0.3333, 0.5, 0.3391], ["H", 0.5, 0.8333, 0.3391], ["H", 0.5, 0.3333, 0.3391], ["H", 0.6667, 0.6667, 0.3391], ["H", 0.8333, 0.0, 0.3391], ["H", 0.6667, 0.1667, 0.3391], ["H", 0.8333, 0.5, 0.3391], ["H", 0.0, 0.8333, 0.3391], ["H", 0.0, 0.3333, 0.3391], ["Si", 0.0003, 0.502, 0.9991], ["Si", 0.1678, 0.8385, 0.9995], ["Si", 0.0034, 0.0014, 0.9985], ["Si", 0.1646, 0.3307, 0.9976], ["Si", 0.3276, 0.6659, 0.9986], ["Si", 0.3385, 0.1711, 0.0002], ["Si", 0.4967, 0.5007, 0.9985], ["Si", 0.666, 0.8359, 0.0085], ["Si", 0.5056, 0.0074, 0.9989], ["Si", 0.6661, 0.3344, 0.0021], ["Si", 0.837, 0.6689, 0.9994], ["Si", 0.8344, 0.1717, 0.9996], ["C", 0.1656, 0.6696, 0.0134], ["C", 0.3379, 0.0027, 0.0131], ["C", 0.1673, 0.167, 0.013], ["C", 0.332, 0.5004, 0.012], ["C", 0.4981, 0.8355, 0.0127], ["C", 0.501, 0.3398, 0.0142], ["C", 0.6657, 0.6669, 0.0127], ["C", 0.8355, 0.0027, 0.0132], ["C", 0.6678, 0.1674, 0.0144], ["C", 0.8348, 0.5029, 0.0139], ["C", 0.0001, 0.8357, 0.0135], ["C", 0.0018, 0.3357, 0.0132], ["Si", 0.1657, 0.6664, 0.0541], ["Si", 0.3345, 0.0006, 0.0541], ["Si", 0.1667, 0.1664, 0.0539], ["Si", 0.332, 0.4987, 0.0536], ["Si", 0.4986, 0.8337, 0.0551], ["Si", 0.4993, 0.3347, 0.0546], ["Si", 0.6664, 0.6655, 0.0551], ["Si", 0.8346, 0.0011, 0.0552], ["Si", 0.6666, 0.1667, 0.0547], ["Si", 0.8347, 0.501, 0.0544], ["Si", 0.0006, 0.8336, 0.0542], ["Si", 0.0005, 0.3343, 0.054], ["C", 0.1667, 0.5, 0.0682], ["C", 0.3333, 0.8333, 0.0682], ["C", 0.1667, 1.0, 0.0682], ["C", 0.3333, 0.3333, 0.0682], ["C", 0.5, 0.6667, 0.0682], ["C", 0.5, 0.1667, 0.0682], ["C", 0.6667, 0.5, 0.0682], ["C", 0.8333, 0.8333, 0.0682], ["C", 0.6667, 1.0, 0.0682], ["C", 0.8333, 0.3333, 0.0682], ["C", 0.0, 0.6667, 0.0682], ["C", 0.0, 0.1667, 0.0682], ["Si", 0.1667, 0.5, 0.1092], ["Si", 0.3333, 0.8333, 0.1092], ["Si", 0.1667, 1.0, 0.1092], ["Si", 0.3333, 0.3333, 0.1092], ["Si", 0.5, 0.6667, 0.1092], ["Si", 0.5, 0.1667, 0.1092], ["Si", 0.6667, 0.5, 0.1092], ["Si", 0.8333, 0.8333, 0.1092], ["Si", 0.6667, 1.0, 0.1092], ["Si", 0.8333, 0.3333, 0.1092], ["Si", 0.0, 0.6667, 0.1092], ["Si", 0.0, 0.1667, 0.1092], ["C", 0.1667, 0.6667, 0.1229], ["C", 0.3333, 0.0, 0.1229], ["C", 0.1667, 0.1667, 0.1229], ["C", 0.3333, 0.5, 0.1229], ["C", 0.5, 0.8333, 0.1229], ["C", 0.5, 0.3333, 0.1229], ["C", 0.6667, 0.6667, 0.1229], ["C", 0.8333, 0.0, 0.1229], ["C", 0.6667, 0.1667, 0.1229], ["C", 0.8333, 0.5, 0.1229], ["C", 0.0, 0.8333, 0.1229], ["C", 0.0, 0.3333, 0.1229], ["Si", 0.1667, 0.6667, 0.1639], ["Si", 0.3333, 0.0, 0.1639], ["Si", 0.1667, 0.1667, 0.1639], ["Si", 0.3333, 0.5, 0.1639], ["Si", 0.5, 0.8333, 0.1639], ["Si", 0.5, 0.3333, 0.1639], ["Si", 0.6667, 0.6667, 0.1639], ["Si", 0.8333, 0.0, 0.1639], ["Si", 0.6667, 0.1667, 0.1639], ["Si", 0.8333, 0.5, 0.1639], ["Si", 0.0, 0.8333, 0.1639], ["Si", 0.0, 0.3333, 0.1639], ["C", 1.0, 0.5, 0.1774], ["C", 0.1667, 0.8333, 0.1774], ["C", 0.0, 0.0, 0.1774], ["C", 0.1667, 0.3333, 0.1774], ["C", 0.3333, 0.6667, 0.1774], ["C", 0.3333, 0.1667, 0.1774], ["C", 0.5, 0.5, 0.1774], ["C", 0.6667, 0.8333, 0.1774], ["C", 0.5, 1.0, 0.1774], ["C", 0.6667, 0.3333, 0.1774], ["C", 0.8333, 0.6667, 0.1774], ["C", 0.8333, 0.1667, 0.1774], ["Si", 1.0, 0.5, 0.2185], ["Si", 0.1667, 0.8333, 0.2185], ["Si", 0.0, 0.0, 0.2185], ["Si", 0.1667, 0.3333, 0.2185], ["Si", 0.3333, 0.6667, 0.2185], ["Si", 0.3333, 0.1667, 0.2185], ["Si", 0.5, 0.5, 0.2185], ["Si", 0.6667, 0.8333, 0.2185], ["Si", 0.5, 1.0, 0.2185], ["Si", 0.6667, 0.3333, 0.2185], ["Si", 0.8333, 0.6667, 0.2185], ["Si", 0.8333, 0.1667, 0.2185], ["C", 0.1667, 0.6667, 0.2322], ["C", 0.3333, 0.0, 0.2322], ["C", 0.1667, 0.1667, 0.2322], ["C", 0.3333, 0.5, 0.2322], ["C", 0.5, 0.8333, 0.2322], ["C", 0.5, 0.3333, 0.2322], ["C", 0.6667, 0.6667, 0.2322], ["C", 0.8333, 0.0, 0.2322], ["C", 0.6667, 0.1667, 0.2322], ["C", 0.8333, 0.5, 0.2322], ["C", 0.0, 0.8333, 0.2322], ["C", 0.0, 0.3333, 0.2322], ["H", 0.1667, 0.6667, 0.2554], ["H", 0.3333, 0.0, 0.2554], ["H", 0.1667, 0.1667, 0.2554], ["H", 0.3333, 0.5, 0.2554], ["H", 0.5, 0.8333, 0.2554], ["H", 0.5, 0.3333, 0.2554], ["H", 0.6667, 0.6667, 0.2554], ["H", 0.8333, 0.0, 0.2554], ["H", 0.6667, 0.1667, 0.2554], ["H", 0.8333, 0.5, 0.2554], ["H", 0.0, 0.8333, 0.2554], ["H", 0.0, 0.3333, 0.2554], ["O", 0.3668, 0.4045, 0.914], ["La", 0.9707, 0.35, 0.6623], ["O", 0.9423, 0.6525, 0.8301], ["O", 0.3625, 0.175, 0.8776], ["La", 0.0352, 0.7595, 0.6615], ["O", 0.1723, 0.929, 0.8962], ["O", 0.6008, 0.6624, 0.6887], ["O", 0.9298, 0.8485, 0.6983], ["O", 0.4994, 0.979, 0.6276], ["O", 0.9937, 0.9982, 0.963], ["O", 0.8607, 0.3569, 0.7401], ["O", 0.439, 0.0898, 0.7367], ["O", 0.2445, 0.7616, 0.7355], ["O", 0.7057, 0.3979, 0.8439], ["La", 0.4934, 0.881, 0.7324], ["O", 0.8337, 0.8556, 0.8918], ["O", 0.6959, 0.4577, 0.7253], ["O", 0.5256, 0.6075, 0.8565], ["La", 0.6084, 0.1741, 0.8636], ["O", 0.3739, 0.4387, 0.8029], ["O", 0.7128, 0.9124, 0.7457], ["La", 0.6814, 0.9054, 0.801], ["O", 0.4887, 0.5041, 0.6308], ["O", 0.9977, 0.9864, 0.6333], ["La", 0.1396, 0.5282, 0.7367], ["O", 0.2074, 0.5054, 0.6911], ["O", 0.0757, 0.1977, 0.8986], ["O", 0.8264, 0.6691, 0.9642], ["O", 0.4414, 0.7043, 0.7947], ["O", 0.506, 0.518, 0.9615], ["O", 0.1665, 0.8514, 0.9645], ["La", 0.1562, 0.9289, 0.7314], ["O", 0.9759, 0.9467, 0.7624], ["P", 0.5673, 0.0317, 0.9296], ["La", 0.7736, 0.7277, 0.7367], ["O", 0.9772, 0.4266, 0.8021], ["O", 0.3966, 0.5467, 0.7518], ["P", 0.7989, 0.4033, 0.7149], ["O", 0.5226, 0.0073, 0.9625], ["La", 0.4771, 0.0914, 0.6647], ["O", 0.1418, 0.0265, 0.848], ["O", 0.8265, 0.665, 0.631], ["O", 0.6838, 0.993, 0.9217], ["La", 0.9826, 0.3017, 0.9289], ["La", 0.4181, 0.3342, 0.7348], ["O", 0.4353, 0.3064, 0.6866], ["La", 0.7854, 0.9354, 0.6662], ["La", 0.002, 0.4868, 0.8565], ["O", 0.1576, 0.3179, 0.9625], ["La", 0.78, 0.4718, 0.7927], ["O", 0.721, 0.2839, 0.6921], ["O", 0.955, 0.1534, 0.689], ["O", 0.1966, 0.8339, 0.6278], ["O", 0.0125, 0.5288, 0.6299], ["La", 0.7579, 0.6567, 0.86], ["O", 0.19, 0.17, 0.7243], ["O", 0.0794, 0.2956, 0.8288], ["La", 0.0456, 0.8671, 0.805], ["O", 0.8711, 0.1568, 0.7949], ["P", 0.2511, 0.0144, 0.8686], ["O", 0.659, 0.3236, 0.968], ["O", 0.987, 0.5387, 0.9051], ["P", 0.4517, 0.1004, 0.771], ["O", 0.5354, 0.0255, 0.7804], ["O", 0.6385, 0.5586, 0.9143], ["O", 0.3558, 0.1813, 0.966], ["O", 0.2332, 0.9728, 0.6833], ["O", 0.93, 0.531, 0.6985], ["O", 0.6342, 0.8085, 0.629], ["La", 0.7769, 0.841, 0.937], ["O", 0.6178, 0.6179, 0.7823], ["O", 0.8536, 0.2542, 0.8749], ["O", 0.6437, 0.974, 0.8473], ["O", 0.2934, 0.0237, 0.7813], ["O", 0.4311, 0.9235, 0.9125], ["La", 0.1954, 0.7219, 0.9312], ["O", 0.1056, 0.3309, 0.7726], ["La", 0.3151, 0.389, 0.8568], ["P", 0.4525, 0.5729, 0.7843], ["O", 0.6168, 0.1849, 0.9182], ["O", 0.4988, 0.6792, 0.9215], ["O", 0.3347, 0.9498, 0.8535], ["O", 0.6597, 0.3233, 0.6312], ["O", 0.9969, 0.503, 0.9636], ["La", 0.7784, 0.4649, 0.934], ["O", 0.9244, 0.6713, 0.7662], ["O", 0.3378, 0.1593, 0.6307], ["O", 0.834, 0.1658, 0.965], ["O", 0.2437, 0.5584, 0.869], ["La", 0.4184, 0.6543, 0.6621], ["O", 0.8403, 0.8616, 0.8273], ["O", 0.163, 0.3395, 0.6324], ["O", 0.5303, 0.2629, 0.7781], ["La", 0.1915, 0.1742, 0.6682], ["P", 0.011, 0.3022, 0.7997], ["La", 0.2122, 0.1337, 0.9295], ["O", 0.8293, 0.1519, 0.6318], ["La", 0.9548, 0.1232, 0.7402], ["O", 0.3224, 0.6735, 0.9642], ["P", 0.493, 0.5357, 0.9275], ["La", 0.909, 0.0655, 0.8628], ["O", 0.532, 0.8973, 0.6845], ["La", 0.4603, 0.7725, 0.8727], ["La", 0.6434, 0.4858, 0.6639]]}, "definitions": "The barrier for holes is the channel's valence edge less the insulator's, and that for electrons is the insulator's conduction edge less the channel's. By our own rule, the glass's valence edge passes over one filled level for every 20 anions, which in oxides usually puts it 0.2 to 0.7 eV under the highest, and with nitrogen can put it further. Its conduction edge passes over up to as many empty levels that are spread over fewer than ten atoms.", "run_times": ["r²SCAN and HSE06 on the channel's crystal (8 atoms): 8 s on 16 vCPUs (Intel Xeon).", "melt, quench and vibrations of the glass with PET-MAD, 6 runs (97 atoms): 1,382 to 1,600 s each on 4 vCPUs (Intel Xeon).", "r²SCAN relaxation of the glass in the DFT code, 6 runs (97 atoms): 330 to 1,304 s each on 16 vCPUs (Intel Xeon).", "levels of the glass in the DFT code, once with HSE06 and twice with dielectric-dependent PBE0, 6 runs (97 atoms): 269 to 542 s each on 16 vCPUs (AMD EPYC, Intel Xeon).", "melt and quench of the insulator on the channel with PET-MAD, 10 runs (272 atoms): 745 to 1,387 s each on 16 vCPUs (AMD EPYC, Intel Xeon).", "r²SCAN relaxation of the stack in the DFT code, 10 runs (368 atoms): 270 to 1,021 s each on 16 vCPUs (AMD EPYC, Intel Xeon)."]}